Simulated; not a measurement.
{"formula": "MgAg3", "space_group": "Pm-3m", "property": "Raman spectrum", "method": {"name": "harmonic modes at Γ, from force constants by perturbation theory in r²SCAN", "program": "The DFT code, with our own scripts for the modes and their symmetries", "known_error": "In our tests on 8 metals, half of 23 measured Raman lines were met within 2.1%, but three were 13 to 15% off."}, "notes": ["The k-points can move a metal's low modes far: in our tests a denser mesh raised one by half in one metal, and made a large imaginary one real in another."], "structure": {"cell": {"a": 4.118}, "sites": [["Mg", "1a", 0, 0, 0], ["Ag", "3c", 0, 0.5, 0.5]], "relaxed_in": "r²SCAN", "starting_structure": "a calculated one from the Materials Project"}, "values": {"lines_allowed_by_symmetry": 0, "strongest_line_cm-1": null, "strongest_line_percent_of_area": null, "strongest_line_efficiency_1e-9_per_cm_per_sr": 0, "total_efficiency_1e-9_per_cm_per_sr": 0, "lines": [], "optical_modes_by_where_symmetry_allows_them": {"infrared": "2T1u", "neither Raman nor infrared": "T2u"}}, "ground_state": {"method": "r²SCAN", "program": "dft", "energy_above_hull_meV_per_atom": 5, "magnetic_order": "none"}, "notes_on_the_results": {"notes": ["There is no first-order Raman line. Weaker scattering by pairs of phonons isn't calculated.", "A separate calculation of its harmonic spectrum, by frozen waves, found no imaginary mode at its own wavevectors.", "The remaining notes are on the crystal's structure and ground state.", "The crystal lies 5 meV per atom above another structure of this formula, one built by analogy with a form of MgAu₃, in space group Cmcm."]}, "run_times": {"this_property": ["r²SCAN DFPT Γ-point phonons with their ground state (4 atoms, 2,916 k-points): 2.1 min on 16 vCPUs (AMD EPYC)."]}}